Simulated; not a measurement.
{"formula": "Rb3KAu2Bi2", "space_group": "Pm", "property": "refractive index and optical absorption", "method": {"name": "r²SCAN+rVV10 by independent particles, moved to HSE06's gap, without excitons, local fields, phonons or spin–orbit coupling", "program": "dft", "known_error": "In our tests on 54 crystals with direct gaps over 1.2 eV, it missed the refractive index measured below the gap by 3% on average, while Abbe numbers were about a quarter too high, and absorption near the edge was often only half the measured."}, "notes": ["If p, d or f levels of Au and Bi form a band edge, spin–orbit coupling mixes them, which can brighten a weak or forbidden transition, though not one that parity forbids, and can shrink the spread between polarisations.", "The onsets share the error of HSE06's gap. In our tests on 150 semiconductors to which it gave 1 to 4 eV, HSE06 missed the measured gap by 0.3 eV on average, and was up to about 1 eV too narrow in ionic ones."], "caution": "Some of these results are doubtful; see the notes after them.", "structure": {"cell": {"a": 6.551, "b": 6.85, "c": 6.991, "beta": 108.44}, "sites": [["Rb", "1a", 0, 0, 0], ["Rb", "1a", 0.35, 0, 0.677], ["Rb", "1b", 0.3386, 0.5, 0.3894], ["K", "1b", 0.6854, 0.5, 0.0649], ["Au", "2c", 0.8477, 0.2532, 0.5257], ["Bi", "1a", 0.5857, 0, 0.2544], ["Bi", "1b", 0.1013, 0.5, 0.8122]], "relaxed_in": "r²SCAN+rVV10", "starting_structure": "a calculated one from the Open Quantum Materials Database"}, "values": {"refractive_index_at_long_wavelengths": 2.87, "electronic_permittivity": 8.24, "refractive_index_at_589_nm": 4.36, "refractive_index_at_589_nm_by_polarisation": {"at 34° from a": 3.17, "along b": 4.64, "at 52° from c": 5.07}, "birefringence_at_long_wavelengths": 0.695, "birefringence_at_589_nm": 1.905, "abbe_number": null, "onset_of_direct_absorption_at_1_per_μm_eV": 1.85, "onset_above_band_gap_eV": 0.38, "onset_of_direct_absorption_at_10_per_μm_eV": 2.13, "direct_absorption_at_589_nm_per_μm": 7.6, "efficiency_of_an_ideal_solar_cell_0.5_μm_thick_by_direct_absorption_percent": 22.5}, "ground_state": {"method": "r²SCAN+rVV10", "program": "dft", "energy_above_hull_meV_per_atom": 2, "magnetic_order": "none"}, "notes_on_the_results": {"notes": ["Every transition is moved up by 0.24 eV, which makes the least direct gap 1.49 eV, as in HSE06. That is also its band gap, to within 0.02 eV.", "The transition across r²SCAN+rVV10's least direct gap, at Γ, is weak: its Kane energy 2|p|²/m is 0.18 eV, as a mean over polarisations. The first transition at that point whose mean Kane energy is 1 eV or more lies 0.71 eV higher.", "Direct absorption that is under 1 per μm, but can still matter in a thick piece, begins at the least direct gap of 1.49 eV.", "Some polarisation reaches 1 per μm at 1.64 eV, and at 1.96 eV all of them do, a spread of 0.32 eV. The first polarisation lies at 15° from c and the last along b, 90° apart.", "Up to 8 eV, the mean ε₂, smoothed by 0.1 eV, has a peak of 20 at 2.5 eV.", "Light of 589 nm lies above the direct gap, so the index there is the real part of a complex one, which we haven't tested and which can change fast with the wavelength. The mean index rises by 0.1817 from 656 to 486 nm, for an Abbe number of 18.6, which doesn't count, since the crystal absorbs at or near those wavelengths.", "Sunlight (AM1.5G) offers 30.1 mA/cm² above the band gap of 1.47 eV, of which a film 500 nm thick on a mirror, with no reflection at its front, absorbs 21.0. With only the radiative loss of a perfect absorber with that gap, a film's efficiency would be 22.5%.", "Spin–orbit coupling, which is left out, narrows the band gap by 0.14 eV, but hardly changes the least direct one.", "The remaining notes are on the crystal's structure and ground state.", "Spin–orbit coupling narrows the gap in r²SCAN+rVV10 little, if at all. In our tests on such compounds of Pb, Bi or Po, that gap was typically 20 to 30% narrower than HSE06's, which may itself be too wide."]}, "run_times": {"this_property": ["HSE06 single point with band energies (8 atoms, 48 k-points, bands at 5 k-points): 15 s on 16 vCPUs (AMD EPYC).", "r²SCAN+rVV10 single point with independent-particle optics (8 atoms, 60 k-points, 103 bands, k·p interpolation between the k-points): 61 s on 4 vCPUs (AMD EPYC).", "r²SCAN+rVV10 single point with independent-particle optics (8 atoms, 60 k-points, 1 k-point for the optics, 15 empty bands): 78 s on 4 vCPUs (Intel Xeon).", "Together these used 13 vCPU-minutes."]}}